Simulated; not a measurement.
{"series": "Grain boundaries in Zr (hcp): symmetric tilt about [1-210]", "what_changes": "the tilt angle, which is 0° on (0001)", "about": "These values are gathered from the members' own records, and the series may have further members that aren't given here. A pair of members is compared in the methods that have both. The methods disagree on it if two put it in opposite orders, each by more than any stated margin, and it's otherwise too close to tell if one is within that margin. Signs are counted likewise. A percentage is null where the mean size is within the margin. Agreement between methods doesn't show that they're right.", "quantities": [{"quantity": "the boundary's energy, in J/m²", "methods_and_checks": ["DFT at 0 K in the DFT code, on the lowest form that a search with potentials found, but for any that was set aside. r²SCAN relaxed it, and PBEsol and RPBE are single points, scaled to their own bulk volumes. The parted faces keep the boundary's repeat, with no larger reconstruction, and may keep part of the boundary. This sort missed its lab check, of clean boundaries in metals. The median of three of our higher-energy boundaries stood for a polycrystal. The energies were measured hot, and ours are at 0 K. Works of separation are unchecked."], "members": [{"member": "34°, (10-16)[1-210] symmetric tilt boundary", "note": "In our r²SCAN single points the ω phase lies about 15 meV an atom below hcp, so an ω-like core would be favoured.", "r²SCAN": 0.725, "PBEsol": 0.658, "RPBE": 0.669}, {"member": "40°, (10-15)[1-210] symmetric tilt boundary", "note": "In our r²SCAN single points the ω phase lies about 15 meV an atom below hcp, so an ω-like core would be favoured. With all its atoms free, the cleaved cell's thin grains or its second boundary changed, and r²SCAN's work of separation was 2.61 J/m². So the half of it around that boundary was held, which can leave the work a few per cent high. The grains are distorted even in their middles (an atom's neighbours lie up to 0.15 Å from their places), so the two boundaries interact. ", "r²SCAN": 0.721, "PBEsol": 0.654, "RPBE": 0.677}, {"member": "49°, (10-14)[1-210] symmetric tilt boundary", "note": "In our r²SCAN single points the ω phase lies about 15 meV an atom below hcp, so an ω-like core would be favoured. With all its atoms free, the cleaved cell's thin grains or its second boundary changed, and r²SCAN's work of separation was 2.72 J/m². So the half of it around that boundary was held, which can leave the work a few per cent high. The grains are distorted even in their middles (an atom's neighbours lie up to 0.34 Å from their places), so the two boundaries interact. 59% of the cell's atoms fit neither grain, so this is a wide layer, perhaps of another phase, whose energy needn't be a sharp boundary's and may depend on the cell.", "r²SCAN": 0.676, "PBEsol": 0.599, "RPBE": 0.622}, {"member": "63°, (10-13)[1-210] symmetric tilt boundary", "note": "In our r²SCAN single points the ω phase lies about 15 meV an atom below hcp, so an ω-like core would be favoured. With all its atoms free, the cleaved cell's thin grains or its second boundary changed, and r²SCAN's work of separation was 3.16 J/m². So the half of it around that boundary was held, which can leave the work a few per cent high.", "r²SCAN": 0.324, "PBEsol": 0.251, "RPBE": 0.284}, {"member": "73°, (20-25)[1-210] symmetric tilt boundary", "note": "In our r²SCAN single points the ω phase lies about 15 meV an atom below hcp, so an ω-like core would be favoured. With all its atoms free, the cleaved cell's thin grains or its second boundary changed, and r²SCAN's work of separation was 2.80 J/m². So the half of it around that boundary was held, which can leave the work a few per cent high. The grains are distorted even in their middles (an atom's neighbours lie up to 0.16 Å from their places), so the two boundaries interact. ", "r²SCAN": 0.54, "PBEsol": 0.451, "RPBE": 0.486}, {"member": "102°, (20-23)[1-210] symmetric tilt boundary", "note": "In our r²SCAN single points the ω phase lies about 15 meV an atom below hcp, so an ω-like core would be favoured. With all its atoms free, the cleaved cell's thin grains or its second boundary changed, and r²SCAN's work of separation was 2.66 J/m². So the half of it around that boundary was held, which can leave the work a few per cent high. The grains are distorted even in their middles (an atom's neighbours lie up to 0.13 Å from their places), so the two boundaries interact. ", "r²SCAN": 0.572, "PBEsol": 0.504, "RPBE": 0.526}, {"member": "108°, (30-34)[1-210] symmetric tilt boundary", "note": "In our r²SCAN single points the ω phase lies about 15 meV an atom below hcp, so an ω-like core would be favoured. The grains are distorted even in their middles (an atom's neighbours lie up to 0.14 Å from their places), so the two boundaries interact. ", "r²SCAN": 0.566, "PBEsol": 0.501, "RPBE": 0.521}, {"member": "123°, (10-11)[1-210] symmetric tilt boundary", "note": "In our r²SCAN single points the ω phase lies about 15 meV an atom below hcp, so an ω-like core would be favoured.", "r²SCAN": 0.104, "PBEsol": 0.091, "RPBE": 0.106}, {"member": "140°, (30-32)[1-210] symmetric tilt boundary", "note": "In our r²SCAN single points the ω phase lies about 15 meV an atom below hcp, so an ω-like core would be favoured. Few or none of the search's random starts led straight to this form, so a lower one may well exist. The grains are distorted even in their middles (an atom's neighbours lie up to 0.15 Å from their places), so the two boundaries interact. ", "r²SCAN": 0.546, "PBEsol": 0.466, "RPBE": 0.502}, {"member": "150°, (20-21)[1-210] symmetric tilt boundary", "note": "In our r²SCAN single points the ω phase lies about 15 meV an atom below hcp, so an ω-like core would be favoured.", "r²SCAN": 0.397, "PBEsol": 0.308, "RPBE": 0.347}, {"member": "159°, (30-31)[1-210] symmetric tilt boundary", "note": "In our r²SCAN single points the ω phase lies about 15 meV an atom below hcp, so an ω-like core would be favoured. Few or none of the search's random starts led straight to this form, so a lower one may well exist. With all its atoms free, the cleaved cell's thin grains or its second boundary changed, and r²SCAN's work of separation was 2.46 J/m². So the half of it around that boundary was held, which can leave the work a few per cent high. The grains are distorted even in their middles (an atom's neighbours lie up to 0.21 Å from their places), so the two boundaries interact. ", "r²SCAN": 0.547, "PBEsol": 0.474, "RPBE": 0.504}], "agreement": {"margin": 0.02, "all methods": {"on_each_member's_sign": {"agree": 11, "disagree": 0}, "on_each_pair's_order": {"agree": 48, "disagree": 0, "too_close_to_tell": 7}}, "PBEsol against r²SCAN": {"on_each_member's_sign": {"agree": 11, "disagree": 0}, "on_each_pair's_order": {"agree": 48, "disagree": 0, "too_close_to_tell": 7}, "mean_difference": -0.0692, "mean_absolute_difference_as_percent_of_the_mean_size": 13.3, "mean_absolute_difference_in_changes_between_members_as_percent_of_their_mean_size": 9.6}, "RPBE against r²SCAN": {"on_each_member's_sign": {"agree": 11, "disagree": 0}, "on_each_pair's_order": {"agree": 48, "disagree": 0, "too_close_to_tell": 7}, "mean_difference": -0.0431, "mean_absolute_difference_as_percent_of_the_mean_size": 8.4, "mean_absolute_difference_in_changes_between_members_as_percent_of_their_mean_size": 7.0}}}, {"quantity": "the work of separation, in J/m²", "methods_and_checks": ["DFT at 0 K in the DFT code, on the lowest form that a search with potentials found, but for any that was set aside. r²SCAN relaxed it, and PBEsol and RPBE are single points, scaled to their own bulk volumes. The parted faces keep the boundary's repeat, with no larger reconstruction, and may keep part of the boundary. This sort missed its lab check, of clean boundaries in metals. The median of three of our higher-energy boundaries stood for a polycrystal. The energies were measured hot, and ours are at 0 K. Works of separation are unchecked."], "members": [{"member": "34°, (10-16)[1-210] symmetric tilt boundary", "note": "In our r²SCAN single points the ω phase lies about 15 meV an atom below hcp, so an ω-like core would be favoured.", "r²SCAN": 2.95, "PBEsol": 3.11, "RPBE": 2.53}, {"member": "40°, (10-15)[1-210] symmetric tilt boundary", "note": "In our r²SCAN single points the ω phase lies about 15 meV an atom below hcp, so an ω-like core would be favoured. With all its atoms free, the cleaved cell's thin grains or its second boundary changed, and r²SCAN's work of separation was 2.61 J/m². So the half of it around that boundary was held, which can leave the work a few per cent high. The grains are distorted even in their middles (an atom's neighbours lie up to 0.15 Å from their places), so the two boundaries interact. ", "r²SCAN": 2.98, "PBEsol": 3.12, "RPBE": 2.53}, {"member": "49°, (10-14)[1-210] symmetric tilt boundary", "note": "In our r²SCAN single points the ω phase lies about 15 meV an atom below hcp, so an ω-like core would be favoured. With all its atoms free, the cleaved cell's thin grains or its second boundary changed, and r²SCAN's work of separation was 2.72 J/m². So the half of it around that boundary was held, which can leave the work a few per cent high. The grains are distorted even in their middles (an atom's neighbours lie up to 0.34 Å from their places), so the two boundaries interact. 59% of the cell's atoms fit neither grain, so this is a wide layer, perhaps of another phase, whose energy needn't be a sharp boundary's and may depend on the cell.", "r²SCAN": 3.07, "PBEsol": 3.24, "RPBE": 2.64}, {"member": "63°, (10-13)[1-210] symmetric tilt boundary", "note": "In our r²SCAN single points the ω phase lies about 15 meV an atom below hcp, so an ω-like core would be favoured. With all its atoms free, the cleaved cell's thin grains or its second boundary changed, and r²SCAN's work of separation was 3.16 J/m². So the half of it around that boundary was held, which can leave the work a few per cent high.", "r²SCAN": 3.41, "PBEsol": 3.6, "RPBE": 2.99}, {"member": "73°, (20-25)[1-210] symmetric tilt boundary", "note": "In our r²SCAN single points the ω phase lies about 15 meV an atom below hcp, so an ω-like core would be favoured. With all its atoms free, the cleaved cell's thin grains or its second boundary changed, and r²SCAN's work of separation was 2.80 J/m². So the half of it around that boundary was held, which can leave the work a few per cent high. The grains are distorted even in their middles (an atom's neighbours lie up to 0.16 Å from their places), so the two boundaries interact. ", "r²SCAN": 3.17, "PBEsol": 3.34, "RPBE": 2.74}, {"member": "102°, (20-23)[1-210] symmetric tilt boundary", "note": "In our r²SCAN single points the ω phase lies about 15 meV an atom below hcp, so an ω-like core would be favoured. With all its atoms free, the cleaved cell's thin grains or its second boundary changed, and r²SCAN's work of separation was 2.66 J/m². So the half of it around that boundary was held, which can leave the work a few per cent high. The grains are distorted even in their middles (an atom's neighbours lie up to 0.13 Å from their places), so the two boundaries interact. ", "r²SCAN": 2.98, "PBEsol": 3.15, "RPBE": 2.58}, {"member": "108°, (30-34)[1-210] symmetric tilt boundary", "note": "In our r²SCAN single points the ω phase lies about 15 meV an atom below hcp, so an ω-like core would be favoured. The grains are distorted even in their middles (an atom's neighbours lie up to 0.14 Å from their places), so the two boundaries interact. ", "r²SCAN": 2.92, "PBEsol": 3.09, "RPBE": 2.53}, {"member": "123°, (10-11)[1-210] symmetric tilt boundary", "note": "In our r²SCAN single points the ω phase lies about 15 meV an atom below hcp, so an ω-like core would be favoured.", "r²SCAN": 3.3, "PBEsol": 3.4, "RPBE": 2.84}, {"member": "140°, (30-32)[1-210] symmetric tilt boundary", "note": "In our r²SCAN single points the ω phase lies about 15 meV an atom below hcp, so an ω-like core would be favoured. Few or none of the search's random starts led straight to this form, so a lower one may well exist. The grains are distorted even in their middles (an atom's neighbours lie up to 0.15 Å from their places), so the two boundaries interact. ", "r²SCAN": 2.94, "PBEsol": 3.16, "RPBE": 2.56}, {"member": "150°, (20-21)[1-210] symmetric tilt boundary", "note": "In our r²SCAN single points the ω phase lies about 15 meV an atom below hcp, so an ω-like core would be favoured.", "r²SCAN": 3.13, "PBEsol": 3.33, "RPBE": 2.74}, {"member": "159°, (30-31)[1-210] symmetric tilt boundary", "note": "In our r²SCAN single points the ω phase lies about 15 meV an atom below hcp, so an ω-like core would be favoured. Few or none of the search's random starts led straight to this form, so a lower one may well exist. With all its atoms free, the cleaved cell's thin grains or its second boundary changed, and r²SCAN's work of separation was 2.46 J/m². So the half of it around that boundary was held, which can leave the work a few per cent high. The grains are distorted even in their middles (an atom's neighbours lie up to 0.21 Å from their places), so the two boundaries interact. ", "r²SCAN": 3.12, "PBEsol": 3.31, "RPBE": 2.72}], "agreement": {"margin": 0.04, "all methods": {"on_each_member's_sign": {"agree": 11, "disagree": 0}, "on_each_pair's_order": {"agree": 43, "disagree": 0, "too_close_to_tell": 12}}, "PBEsol against r²SCAN": {"on_each_member's_sign": {"agree": 11, "disagree": 0}, "on_each_pair's_order": {"agree": 43, "disagree": 0, "too_close_to_tell": 12}, "mean_difference": 0.171, "mean_absolute_difference_as_percent_of_the_mean_size": 5.5, "mean_absolute_difference_in_changes_between_members_as_percent_of_their_mean_size": 19.4}, "RPBE against r²SCAN": {"on_each_member's_sign": {"agree": 11, "disagree": 0}, "on_each_pair's_order": {"agree": 43, "disagree": 0, "too_close_to_tell": 12}, "mean_difference": -0.415, "mean_absolute_difference_as_percent_of_the_mean_size": 13.5, "mean_absolute_difference_in_changes_between_members_as_percent_of_their_mean_size": 16.8}}}, {"quantity": "the excess volume, in Å³/Å²", "methods_and_checks": ["DFT at 0 K in the DFT code, on the lowest form that a search with potentials found, but for any that was set aside. r²SCAN relaxed it, and PBEsol and RPBE are single points, scaled to their own bulk volumes. The parted faces keep the boundary's repeat, with no larger reconstruction, and may keep part of the boundary. This sort missed its lab check, of clean boundaries in metals. The median of three of our higher-energy boundaries stood for a polycrystal. The energies were measured hot, and ours are at 0 K. Works of separation are unchecked."], "members": [{"member": "34°, (10-16)[1-210] symmetric tilt boundary", "note": "In our r²SCAN single points the ω phase lies about 15 meV an atom below hcp, so an ω-like core would be favoured.", "r²SCAN": 0.1}, {"member": "40°, (10-15)[1-210] symmetric tilt boundary", "note": "In our r²SCAN single points the ω phase lies about 15 meV an atom below hcp, so an ω-like core would be favoured. With all its atoms free, the cleaved cell's thin grains or its second boundary changed, and r²SCAN's work of separation was 2.61 J/m². So the half of it around that boundary was held, which can leave the work a few per cent high. The grains are distorted even in their middles (an atom's neighbours lie up to 0.15 Å from their places), so the two boundaries interact. ", "r²SCAN": 0.01}, {"member": "49°, (10-14)[1-210] symmetric tilt boundary", "note": "In our r²SCAN single points the ω phase lies about 15 meV an atom below hcp, so an ω-like core would be favoured. With all its atoms free, the cleaved cell's thin grains or its second boundary changed, and r²SCAN's work of separation was 2.72 J/m². So the half of it around that boundary was held, which can leave the work a few per cent high. The grains are distorted even in their middles (an atom's neighbours lie up to 0.34 Å from their places), so the two boundaries interact. 59% of the cell's atoms fit neither grain, so this is a wide layer, perhaps of another phase, whose energy needn't be a sharp boundary's and may depend on the cell.", "r²SCAN": -0.02}, {"member": "63°, (10-13)[1-210] symmetric tilt boundary", "note": "In our r²SCAN single points the ω phase lies about 15 meV an atom below hcp, so an ω-like core would be favoured. With all its atoms free, the cleaved cell's thin grains or its second boundary changed, and r²SCAN's work of separation was 3.16 J/m². So the half of it around that boundary was held, which can leave the work a few per cent high.", "r²SCAN": 0.0}, {"member": "73°, (20-25)[1-210] symmetric tilt boundary", "note": "In our r²SCAN single points the ω phase lies about 15 meV an atom below hcp, so an ω-like core would be favoured. With all its atoms free, the cleaved cell's thin grains or its second boundary changed, and r²SCAN's work of separation was 2.80 J/m². So the half of it around that boundary was held, which can leave the work a few per cent high. The grains are distorted even in their middles (an atom's neighbours lie up to 0.16 Å from their places), so the two boundaries interact. ", "r²SCAN": -0.02}, {"member": "102°, (20-23)[1-210] symmetric tilt boundary", "note": "In our r²SCAN single points the ω phase lies about 15 meV an atom below hcp, so an ω-like core would be favoured. With all its atoms free, the cleaved cell's thin grains or its second boundary changed, and r²SCAN's work of separation was 2.66 J/m². So the half of it around that boundary was held, which can leave the work a few per cent high. The grains are distorted even in their middles (an atom's neighbours lie up to 0.13 Å from their places), so the two boundaries interact. ", "r²SCAN": 0.04}, {"member": "108°, (30-34)[1-210] symmetric tilt boundary", "note": "In our r²SCAN single points the ω phase lies about 15 meV an atom below hcp, so an ω-like core would be favoured. The grains are distorted even in their middles (an atom's neighbours lie up to 0.14 Å from their places), so the two boundaries interact. ", "r²SCAN": 0.06}, {"member": "123°, (10-11)[1-210] symmetric tilt boundary", "note": "In our r²SCAN single points the ω phase lies about 15 meV an atom below hcp, so an ω-like core would be favoured.", "r²SCAN": 0.06}, {"member": "140°, (30-32)[1-210] symmetric tilt boundary", "note": "In our r²SCAN single points the ω phase lies about 15 meV an atom below hcp, so an ω-like core would be favoured. Few or none of the search's random starts led straight to this form, so a lower one may well exist. The grains are distorted even in their middles (an atom's neighbours lie up to 0.15 Å from their places), so the two boundaries interact. ", "r²SCAN": -0.01}, {"member": "150°, (20-21)[1-210] symmetric tilt boundary", "note": "In our r²SCAN single points the ω phase lies about 15 meV an atom below hcp, so an ω-like core would be favoured.", "r²SCAN": -0.04}, {"member": "159°, (30-31)[1-210] symmetric tilt boundary", "note": "In our r²SCAN single points the ω phase lies about 15 meV an atom below hcp, so an ω-like core would be favoured. Few or none of the search's random starts led straight to this form, so a lower one may well exist. With all its atoms free, the cleaved cell's thin grains or its second boundary changed, and r²SCAN's work of separation was 2.46 J/m². So the half of it around that boundary was held, which can leave the work a few per cent high. The grains are distorted even in their middles (an atom's neighbours lie up to 0.21 Å from their places), so the two boundaries interact. ", "r²SCAN": 0.06}]}]}